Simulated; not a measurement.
{"formula": "Fr2ThF6", "space_group": "Immm", "property": "spin–orbit splittings at the band edges", "method": {"name": "r²SCAN with spin–orbit coupling", "program": "dft", "known_error": "In our tests on 11 semiconductors with no atom heavier than tellurium, r²SCAN's split-off energies were typically 5% under the measured ones (in Carrier and Wei, arXiv:cond-mat/0403409), while its gaps are usually too narrow, and its spin splittings have had only one test against measurement (Sakano et al., arXiv:1205.3005)."}, "notes": ["The bands, and so the gap, were made self-consistent with spin–orbit coupling, with no atom moved.", "The crystal has an inversion, which with time reversal keeps every level twofold, so no band's spins are split.", "Coordinates of k are in the reciprocal axes of the conventional cell.", "The remaining notes are on the crystal's structure and ground state.", "Nearly all the compounds of Fr from which the hull is built are copies of like elements' compounds, so a missing competing phase is likelier than usual.", "The gap of a halide in r²SCAN is typically 25 to 35% too narrow, by our tests.", "With spin–orbit coupling a gap in r²SCAN is usually too narrow, so it needn't be nearer the real one than the gap without."], "structure": {"cell": {"a": 4.225, "b": 7.08, "c": 13.698}, "sites": [["Fr", "4i", 0, 0, 0.3336], ["Th", "2a", 0, 0, 0], ["F", "4h", 0, 0.3241, 0.5], ["F", "8l", 0, 0.198, 0.1302]], "relaxed_in": "r²SCAN", "starting_structure": "a guess, made by putting other elements into another crystal's structure, with its cell estimated from like compounds, by learned potentials and a fit to DFT's volumes"}, "values": {"r²SCAN_gap_without_the_coupling_eV": 6.73, "r²SCAN_gap_with_the_coupling_eV": 6.53, "valence_top_at": "zone-boundary point k = (0.5, 0, 0.5)", "conduction_bottom_at": "Γ", "valence_spin_splitting_meV": 0, "valence_spin_splitting_coefficient_α_eV_Å": 0, "conduction_spin_splitting_meV": 0, "conduction_spin_splitting_coefficient_α_eV_Å": 0}, "ground_state": {"method": "r²SCAN", "program": "dft", "energy_above_hull_meV_per_atom": 15, "magnetic_order": "none"}, "notes_on_the_results": {"notes": ["Without the coupling, neither edge is a threefold level that lies clear of the other bands, so no split-off energy is given.", "The remaining notes are on the crystal's structure and ground state.", "The crystal lies 15 meV per atom above another structure of this formula, one built by analogy with a form of Rb₂ThF₆, in space group P-62m."]}, "run_times": {"this_property": ["r²SCAN+SOC single point with band energies (9 atoms, 48 k-points, with a search for the band edges over many further k-points): 78 s on 16 vCPUs (Intel Xeon)."]}}